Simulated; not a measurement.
{"formula": "GdFeO3", "space_group": "Pnma", "property": "relaxed structure and ground state", "method": {"name": "B3LYP", "program": "dft", "in_general": "The crystal is relaxed with density functional theory in a plane-wave PAW code, using B3LYP, a hybrid functional that was fitted to molecules, with a fifth of exact exchange, with spin. DFT starts from a learned potential's guess (PET-MAD or PET-OMat) where that lies near the starting structure, and from the starting structure too where the guess goes far. A few collinear magnetic orders are tried wherever a moment survives, and the relaxation keeps the starting symmetry unless such an order lowers it. All this is at 0 K, for perfectly ordered crystals, without zero-point energy, spin–orbit coupling, a Hubbard U or long-range dispersion forces. Here r²SCAN relaxes each crystal first and searches its magnetic orders. B3LYP then relaxes it again on a coarser k-mesh, and its energy is corrected to the usual mesh by the change that r²SCAN shows between the two. In HSE06, where we tested it, that leaves an error of about 2 meV per atom in an insulator, and up to 20 in a metal. Where both functionals give a crystal no moments and a gap of over 0.15 eV, and r²SCAN shows that the coarser mesh displaces its structure, that is corrected in the same way."}, "structure": {"cell": {"a": 5.665, "b": 7.738, "c": 5.389}, "sites": [["Gd", "4c", 0.0642, 0.25, 0.4834], ["Fe", "4a", 0, 0, 0], ["O", "4c", 0.464, 0.25, 0.605], ["O", "8d", 0.1984, 0.5546, 0.6976]], "relaxed_in": "B3LYP", "starting_structure": "a measured one from the Crystallography Open Database", "before_relaxation": {"space_group": "Pnma", "cell": {"a": 5.609, "b": 7.669, "c": 5.349}, "sites": [["Gd", "4c", 0.0629, 0.25, 0.4846], ["Fe", "4a", 0, 0, 0], ["O", "4c", 0.4569, 0.25, 0.6116], ["O", "8d", 0.1979, 0.5521, 0.696]]}}, "values": {"volume_Å3_per_atom": 11.81, "density_g_per_cm3": 7.34, "formation_energy_eV_per_atom": -2.797, "band_gap_eV": 3.54, "least_direct_gap_eV": 3.54, "magnetic_order": "antiferromagnetic", "net_spin_moment_μB_per_formula_unit": 0.0, "largest_atomic_spin_moment_μB": 6.86}, "measured": ["Measured at an unlisted temperature: a = 5.609 Å, b = 7.669 Å and c = 5.349 Å (Blasco et al., Journal of Solid State Chemistry 179, 898, 2006; COD 1528359). The relaxed volume is 2.7% larger. In the measured cell, the relaxed fractional coordinates put every atom within 0.06 Å of its measured place."], "notes_on_the_results": {"notes": ["Relaxed GdFeO₃: space group Pnma, 20 atoms in the primitive cell, 11.81 Å³ per atom, 7.34 g/cm³", "Neighbours: Gd has 8 O at 2.29 to 2.73 Å [1 more O at 3.22 Å]. Fe has 6 O (2 at 2.02, 2 at 2.03 and 2 at 2.06 Å) [FeO₆ octahedron]. O1 has 2 Fe at 2.03 Å (145° apart) and 2 Gd at 2.29 and 2.36 Å. O2 has 2 Fe at 2.02 and 2.06 Å (147° apart) and 3 Gd (1 at 2.33, 1 at 2.54 and 1 at 2.73 Å). The shortest Gd–Fe distance is 3.14 Å, Gd–Gd 3.79 Å and Fe–Fe 3.87 Å.", "Formation energy: −2.797 eV per atom, from ferromagnetic hcp Gd (space group P6_3/mmc), ferromagnetic bcc Fe (space group Im-3m) and O₂ molecules.", "Magnetism: undecided, since the lowest states are too close to rank with confidence. One has a net moment of 3.5 μB per formula unit, and the results here are for another, which is antiferromagnetic, with no net moment. That doubt is from r²SCAN's search. Fe spins are opposed in all of the Fe–Fe pairs at 3.87 Å and in all at 3.91 Å. Gd spins are opposed in all of the Gd–Gd pairs at 3.79 Å and in all at 3.94 Å. The spins form (011) layers 1.2 Å apart, two up and two down. The pairs of Fe spins that O bridges at over 140° are Fe–O–Fe at 3.87 Å (145°) and 3.91 Å (147°), all opposed. The moments within atomic spheres, whose radii are about 0.4 of each atom's shortest bond and so grow with it, are Gd ±6.86, Fe ±3.92 μB. r²SCAN searched the magnetic orders from 37 collinear starts, and its best with opposed spins was then relaxed in B3LYP, as were parallel spins. In B3LYP it lies 112 meV per Gd or Fe atom below them. In r²SCAN itself, the best order with opposed spins lies 150 meV per Gd or Fe atom below parallel spins. The parallel state has little or no gap there.", "r²SCAN had relaxed the crystal to 11.47 Å³ per atom.", "Band gap (B3LYP): 3.54 eV, direct, at the zone-boundary point k = (0, 0.5, 0.5). On this structure r²SCAN's gap is 1.72 eV, and direct. Here k is in the reciprocal axes of the conventional cell."]}, "run_times": {"this_calculation": ["r²SCAN single point, 8 runs (20 atoms, spin-polarised): from 24 s (24 k-points) to 71 s (72 k-points, light settings) on 4 vCPUs, summing to 6.0 min.", "r²SCAN single point, 39 runs (spin-polarised): from 12 s (20 atoms, 72 k-points, light settings) to 2.2 min (20 atoms, 180 k-points) on 16 vCPUs, summing to 22 min.", "r²SCAN relaxation, 3 runs (20 atoms, spin-polarised): from 77 s (180 k-points, 6 steps) to 3.0 min (36 k-points, 8 steps) on 16 vCPUs (AMD EPYC), summing to 5.5 min.", "B3LYP single point, 4 runs (20 atoms, 24 k-points, spin-polarised): 89 s to 9.6 min each on 16 vCPUs, summing to 18 min.", "PBEsol+U single point, 2 runs (20 atoms, 18 k-points, spin-polarised): 14 to 19 s each on 4 vCPUs (AMD EPYC).", "B3LYP relaxation, 2 runs (20 atoms, 24 k-points, spin-polarised, 6 steps): 6.8 to 18 min each on 16 vCPUs.", "r²SCAN single point with band energies, 2 runs (20 atoms, 180 k-points, spin-polarised): 72 s (bands at 20 k-points) and 99 s (bands at 101 k-points) on 16 vCPUs (AMD EPYC).", "B3LYP single point with band energies (20 atoms, 36 k-points, bands at 3 k-points, spin-polarised): 3.6 min on 16 vCPUs (AMD EPYC).", "Together these used 21 vCPU-hours."]}}